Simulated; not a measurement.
{"formula": "CaAuIn2", "space_group": "Cmcm", "property": "electron–phonon coupling and superconductivity", "method": {"name": "Harmonic phonons and their coupling to the electrons by linear response in PBEsol, with spin–orbit coupling, and then the isotropic Eliashberg equations, with an assumed μ* of 0.13, the conventional value (arXiv:cond-mat/9604124), which we take at the phonons' root mean square energy", "program": "dft", "known_error": "In our tests on 11 heavy superconductors it gave 0.4 to 3.4 times the measured transition temperatures, and typically 0.8 times."}, "notes": ["The mesh of phonons stands for a supercell 13 Å wide. The electrons' smearing of 0.4 eV, with which the phonons were calculated, can hide a weak charge-density wave. For the sums over the Fermi surface, the phonons and their coupling were interpolated onto a much denser mesh.", "With an eighth of the points on the mesh for the Fermi surface, λ comes out within 1%. The full mesh's density of states is within 3% of the converged one. The phonons' own mesh wasn't refined. At q = (0, 0, 0.5), q = (0, 1, 0.5) and q = (0.5, 0.5, 0) in the reciprocal axes of the cell that is given, where a distortion would double the primitive cell, the phonons are merely interpolated, so an instability there could be missed.", "A transition temperature of zero means that none was found down to 0.1 K.", "It's in PBEsol since we don't run r²SCAN's linear response with spin–orbit coupling."], "caution": "Some of these results are doubtful; see the notes after them.", "structure": {"cell": {"a": 4.581, "b": 10.864, "c": 7.6}, "sites": [["Ca", "4c", 0, 0.0749, 0.25], ["Au", "4c", 0, 0.7888, 0.25], ["In", "8f", 0, 0.3645, 0.0509]], "relaxed_in": "r²SCAN", "starting_structure": "a measured one from the Crystallography Open Database"}, "values": {"electron_phonon_coupling_lambda": 0.26, "lambda_by_the_element_that_moves": {"Ca": 0.05, "Au": 0.09, "In": 0.13}, "three_lowest_branches_share_of_lambda_percent": 31, "most_strongly_coupled_share_of_the_zone_that_gives_half_of_lambda_percent": 45, "superconducting_temperature_K": 0.0, "superconducting_temperature_at_other_mu_star_K": {"0.10": 0, "0.16": 0}, "superconducting_temperature_anisotropic_K": 0.0, "sommerfeld_coefficient_with_phonon_enhancement_mJ_per_K2_per_mol_of_formula_units": 3.7, "states_of_both_spins_at_fermi_level_per_eV_per_atom": 0.31, "plasma_energy_eV": 4.3, "root_mean_square_fermi_speed_1e6_m_per_s": 0.73, "coupling_weighted_logarithmic_mean_phonon_energy_meV": 9.7, "coupling_weighted_root_mean_square_phonon_energy_meV": 13, "lambda_times_mean_square_phonon_energy_meV2": 42, "phonon_energy_below_which_half_of_lambda_lies_meV": 10, "highest_phonon_energy_meV": 23}, "ground_state": {"method": "r²SCAN", "program": "dft", "energy_above_hull_meV_per_atom": 0, "magnetic_order": "none"}, "notes_on_the_results": {"notes": ["The values aren't for the structure given, but for the one to which it relaxes again in PBEsol without spin–orbit coupling, where its volume is 2.4% smaller."]}, "run_times": {"this_property": ["PBEsol single point, 2 runs (8 atoms): 10 s (75 k-points) and 20 s (540 k-points) on 4 vCPUs (Intel Xeon).", "PBEsol relaxation (8 atoms, 240 k-points, 5 steps): 22 s on 4 vCPUs (Intel Xeon 6975P-C).", "PBEsol+SOC DFPT electron–phonon coupling with its ground state, Boltzmann resistivity and Eliashberg equations (8 atoms, 324 k-points, 12-point q-mesh, 6,144-point fine k- and q-mesh): 6.4 h on 60 vCPUs (Intel Xeon).", "Together these used 382 vCPU-hours."]}}